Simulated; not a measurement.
{"material": "amorphous Ge₃₉Sb₂₈Se₂₀Te₁₃", "family": "infrared chalcogenide glasses", "design": {"base": "Ge", "second": "Sb", "second_percent": 28, "third": "Se", "third_percent": 20, "fourth": "Te", "fourth_percent": 13}, "nominal_atomic_percent": {"Ge": 39.0, "Sb": 28.0, "Se": 20.0, "Te": 13.0}, "method": "One cell of this glass, which learned potentials quenched from the melt and DFT then relaxed. One cell's values scatter about the glass's. The melts were cooled under a load, which was chosen to bring six trial glasses near their measured densities. So fast a quench leaves more disorder than a real glass has, and the composition may really crystallise or unmix. The cells were relaxed in r²SCAN+rVV10 at one k-point, without spin, first by VASP and then more tightly by our DFT code, which moved this cell's atoms by up to 0.38 Å. The density, the neighbours, the spectrum and HSE06's levels are our DFT code's, of the cells as it left them. The moduli, the formation energy and any dielectric constant are VASP's, of the cells as VASP had left them. A cell counts as relaxed if no force is over 0.15 eV/Å. A learned potential proposes how the ions follow a strain or a field, and directions in which it slides are pinned. That can leave one cell's modulus a fifth too high. The moduli are Voigt's averages, an upper bound. Neighbours are counted within 0.4 Å of the sum of their covalent radii but not across four-membered rings, and their means are over the atoms. The mean bond length averages each kind of bond's median. The formation energy is from the elements' crystals and molecules, whose runs had their own cutoff and k-meshes, with no correction. The electrons' responses are plain r²SCAN's. The spectrum is our DFT code's, of independent electrons on a 2×2×2 mesh, with the empty bands raised by HSE06's shift. Tauc's line is fitted where α is 100,000 to 400,000 per cm. The index is at 1550 nm, from that spectrum alone. The index leaves out the defects' absorption, below the Tauc gap or under 0.25 eV in r²SCAN. A nearly gapless cell's index can be a fifth from the others'. In plain r²SCAN this cell's gap is 0.33 eV at Γ, but 0.17 eV on the spectrum's mesh, so a gap at Γ overstates its band gap.", "check_against_measurements": {"summary": "Against measurements on chalcogenide films and glasses, this method's mean error, and its root-mean-square error in a change, were: density 3% low and 4% (32 cases, and 1 with no value); Young's modulus 14% low and 20% (32 cases); index 7% high and 11% (18 cases); dielectric constant κ 4% high and 24% (8 cases, and 2 with no value); Tauc gap 22% low and 29% (27 cases). Over amorphous materials of all sorts, they were 1% high and 2% for 50 bond lengths, and 1% high and 13% for 53 coordination numbers. Between like materials the Tauc gap did no better than predicting no change. There were too few cases to judge dielectric constant κ. No formation energy or thermal conductivity was compared. The check didn't have our DFT code's relaxation, spectra and levels, so the errors with those are untested.", "properties": {"density": {"bar": "met", "least_change_taken_as_resolved": "10%"}, "Young's modulus": {"bar": "missed, with an error in a change of 20%, against a bar of 13% and 44% for predicting no change", "least_change_taken_as_resolved": "22%"}, "refractive index": {"bar": "missed, with an error in a change of 11%, against a bar of 3.5% and 22% for predicting no change", "least_change_taken_as_resolved": "13%"}, "mean bond length": {"bar": "missed, with an error in a change of 2.7% among films, against a bar of 2% and 22% for predicting no change", "least_change_taken_as_resolved": "4%"}, "mean coordination number": {"bar": "missed, with an error in a change of 13% (15% among films), against a bar of 10% and 69% for predicting no change", "least_change_taken_as_resolved": "17%"}}, "failed": {"Tauc gap, between like materials": "an error in a change of 29%, against a bar of 9% and 24% for predicting no change"}}, "atoms_in_the_cell": {"Ge": 39, "Sb": 28, "Se": 20, "Te": 13}, "density_g_per_cm3": 5.393, "youngs_modulus_gpa": null, "mean_coordination": 3.16, "mean_bond_length_angstrom": 2.634, "formation_energy_ev_per_atom": 0.036, "refractive_index": 4.712, "tauc_gap_ev": 0.5, "bulk_modulus_gpa": null, "shear_modulus_gpa": null, "hse06_gap_between_levels_at_gamma_ev": 0.554, "failures": ["It gave no response to a field. As VASP had left it, its gap in r²SCAN is under 0.25 eV, which is too narrow for a finite field."], "structure_from_the_learned_potential": {"cubic_cell_side_angstrom": 14.226, "positions_angstrom": {"Ge": [[8.467, 7.126, 5.897], [3.839, 2.779, 9.713], [10.393, 6.032, 8.98], [10.532, 6.011, 6.562], [3.065, 10.987, 1.377], [10.718, 12.894, 12.344], [1.209, 3.596, 0.973], [3.372, 4.97, 5.879], [8.779, 7.675, 3.554], [7.88, 1.294, 6.023], [12.031, 9.984, 12.641], [5.034, 10.322, 2.62], [0.914, 2.182, 2.981], [14.153, 12.23, 0.385], [1.897, 13.962, 10.794], [1.248, 12.187, 2.484], [4.053, 0.54, 0.734], [8.208, 2.603, 11.369], [3.854, 2.334, 13.264], [1.828, 7.078, 5.59], [2.404, 0.226, 2.603], [0.203, 1.449, 10.23], [10.121, 2.298, 0.247], [13.313, 3.746, 7.261], [3.731, 12.581, 13.912], [4.989, 4.663, 10.866], [2.802, 7.146, 2.074], [10.75, 6.457, 2.615], [6.725, 6.173, 9.949], [7.35, 0.687, 9.501], [8.525, 4.57, 9.671], [0.152, 10.718, 4.231], [4.048, 9.046, 8.527], [6.101, 7.709, 8.118], [12.305, 7.645, 6.061], [12.181, 4.123, 2.982], [3.371, 6.367, 11.546], [6.248, 5.991, 6.174], [1.574, 12.464, 12.702]], "Sb": [[10.704, 11.797, 6.354], [8.031, 12.403, 2.736], [10.727, 13.442, 8.833], [12.577, 8.632, 3.509], [4.183, 3.657, 3.57], [3.597, 4.82, 0.916], [10.004, 8.584, 9.66], [2.195, 9.804, 5.801], [4.777, 7.875, 13.229], [4.652, 8.023, 3.908], [6.881, 4.502, 3.906], [6.016, 11.894, 12.77], [8.325, 0.526, 13.583], [12.712, 1.596, 0.075], [1.191, 3.271, 5.414], [1.758, 10.108, 11.543], [8.496, 5.889, 13.859], [4.31, 0.615, 4.364], [0.373, 10.801, 7.946], [4.584, 9.884, 11.188], [2.247, 8.846, 0.009], [14.174, 7.36, 10.354], [6.624, 6.82, 2.204], [13.497, 12.594, 5.927], [2.211, 0.761, 6.412], [4.49, 2.375, 7.169], [8.18, 9.248, 7.467], [4.354, 0.655, 11.18]], "Se": [[11.971, 13.244, 0.427], [10.333, 7.488, 0.479], [2.899, 6.983, 9.229], [12.121, 7.704, 11.99], [9.864, 10.701, 13.179], [12.661, 11.675, 11.119], [1.518, 3.436, 9.708], [13.428, 9.937, 0.386], [5.995, 0.126, 7.413], [11.972, 9.309, 7.752], [1.155, 6.102, 12.349], [5.97, 11.828, 4.255], [9.406, 1.364, 8.055], [12.889, 1.485, 3.006], [12.424, 1.534, 11.525], [6.355, 3.685, 12.609], [14.207, 6.518, 7.04], [9.771, 3.621, 2.241], [11.19, 3.832, 5.936], [1.426, 1.901, 13.5]], "Te": [[7.861, 7.786, 11.742], [13.193, 4.758, 0.411], [2.63, 12.437, 8.811], [0.568, 6.541, 3.334], [6.603, 0.771, 1.688], [6.851, 10.143, 0.703], [10.296, 4.114, 12.539], [7.263, 3.891, 7.495], [8.213, 12.445, 9.929], [9.69, 13.909, 4.624], [13.257, 0.982, 7.952], [9.821, 10.069, 3.521], [12.564, 4.948, 9.895]]}}, "structure_relaxed_by_dft": {"cubic_cell_side_angstrom": 14.291, "positions_angstrom": {"Ge": [[8.522, 7.23, 5.87], [3.887, 2.787, 9.707], [10.443, 6.156, 8.958], [10.59, 6.093, 6.531], [3.015, 10.976, 1.358], [10.34, 12.901, 12.228], [1.313, 3.611, 1.099], [3.4, 4.83, 5.83], [8.909, 7.746, 3.529], [7.951, 1.261, 6.023], [11.993, 10.127, 12.604], [4.888, 10.562, 2.797], [1.055, 2.096, 3.065], [14.139, 12.247, 0.364], [1.866, 14.136, 10.959], [1.176, 12.156, 2.42], [4.012, 0.499, 0.828], [8.545, 2.715, 11.155], [3.978, 2.339, 13.403], [1.821, 7.015, 5.622], [2.377, 0.057, 2.648], [0.15, 1.463, 10.264], [10.28, 2.271, 0.362], [13.426, 3.88, 7.363], [3.72, 12.609, 14.022], [5.074, 4.602, 10.956], [2.795, 7.226, 2.126], [10.872, 6.47, 2.592], [6.717, 6.195, 9.997], [7.489, 0.64, 9.561], [8.562, 4.679, 9.571], [0.13, 10.711, 4.174], [3.902, 8.874, 8.631], [6.082, 7.751, 8.182], [12.331, 7.725, 5.959], [12.343, 4.07, 3.117], [3.394, 6.288, 11.647], [6.383, 6.056, 6.272], [1.558, 12.61, 12.837]], "Sb": [[10.738, 12.118, 6.117], [8.396, 13.02, 2.406], [10.975, 13.595, 8.699], [12.573, 8.757, 3.419], [4.299, 3.673, 3.518], [3.654, 4.957, 1.03], [9.981, 8.684, 9.667], [2.026, 9.751, 5.869], [4.777, 7.973, 13.224], [4.642, 8.147, 3.922], [6.88, 4.762, 3.915], [6.01, 11.948, 12.925], [8.45, 0.293, 14.168], [12.873, 1.489, 0.15], [1.277, 3.012, 5.563], [1.79, 10.409, 11.322], [8.536, 5.818, 13.955], [4.305, 0.126, 4.457], [0.031, 10.664, 7.888], [4.594, 9.976, 11.207], [2.264, 8.807, 0.045], [14.285, 7.336, 10.458], [6.67, 7.051, 2.21], [13.603, 12.612, 5.853], [2.348, 0.526, 6.614], [4.589, 2.263, 7.18], [8.141, 9.299, 7.48], [4.364, 0.684, 11.26]], "Se": [[12.031, 13.281, 0.446], [10.423, 7.414, 0.405], [2.915, 6.724, 9.299], [12.127, 7.861, 11.901], [9.798, 10.673, 13.215], [12.478, 11.917, 11.129], [1.546, 3.385, 9.608], [13.391, 9.977, 0.258], [6.119, 0.011, 7.447], [11.744, 9.474, 7.513], [1.157, 5.998, 12.421], [5.374, 11.997, 4.64], [9.498, 1.372, 8.077], [13.044, 1.478, 3.084], [12.508, 1.535, 11.621], [6.59, 3.508, 12.506], [14.197, 6.62, 7.076], [9.937, 3.568, 2.349], [11.281, 3.881, 6.035], [1.542, 2.107, 13.507]], "Te": [[7.931, 7.729, 11.806], [13.339, 4.754, 0.56], [2.335, 12.263, 9.134], [0.537, 6.609, 3.36], [6.526, 0.951, 1.971], [6.823, 10.449, 0.963], [10.416, 4.08, 12.681], [7.401, 3.879, 7.366], [8.456, 12.465, 10.045], [10.059, 0.085, 4.436], [13.348, 0.975, 7.939], [9.922, 10.182, 3.391], [12.558, 5.027, 9.997]]}}, "structure_as_vasp_had_left_it": {"cubic_cell_side_angstrom": 14.306, "positions_angstrom": {"Ge": [[8.565, 7.202, 5.867], [3.853, 2.818, 9.711], [10.467, 6.124, 8.952], [10.628, 6.049, 6.517], [3.038, 11.029, 1.36], [10.695, 12.96, 12.383], [1.307, 3.64, 1.086], [3.37, 4.827, 5.824], [8.902, 7.731, 3.519], [7.919, 1.193, 6.103], [12.069, 10.064, 12.644], [4.897, 10.593, 2.821], [1.038, 2.115, 3.048], [14.187, 12.252, 0.346], [1.86, 14.154, 10.965], [1.18, 12.196, 2.432], [4.04, 0.528, 0.832], [8.512, 2.698, 11.185], [3.967, 2.367, 13.413], [1.825, 7.021, 5.61], [2.375, 0.085, 2.635], [0.138, 1.468, 10.274], [10.253, 2.346, 0.38], [13.407, 3.777, 7.373], [3.767, 12.654, 14.031], [5.059, 4.636, 10.942], [2.809, 7.282, 2.089], [10.84, 6.46, 2.51], [6.722, 6.199, 9.954], [7.403, 0.597, 9.61], [8.566, 4.656, 9.569], [0.17, 10.73, 4.205], [3.907, 8.896, 8.608], [6.09, 7.767, 8.143], [12.384, 7.671, 5.945], [12.417, 4.035, 3.171], [3.413, 6.348, 11.636], [6.415, 6.046, 6.253], [1.602, 12.602, 12.835]], "Sb": [[10.752, 12.049, 6.146], [8.453, 12.972, 2.464], [10.831, 13.464, 8.802], [12.657, 8.76, 3.428], [4.272, 3.679, 3.503], [3.652, 4.988, 1.004], [10.03, 8.67, 9.652], [2.079, 9.748, 5.903], [4.816, 8.039, 13.202], [4.64, 8.165, 3.925], [6.862, 4.753, 3.895], [6.086, 11.99, 12.978], [8.437, 0.318, 14.254], [12.871, 1.585, 0.094], [1.223, 3.052, 5.542], [1.867, 10.413, 11.303], [8.465, 5.886, 13.906], [4.266, 0.142, 4.487], [0.066, 10.651, 7.914], [4.689, 10.052, 11.172], [2.29, 8.873, 0.004], [14.3, 7.336, 10.451], [6.656, 7.061, 2.202], [13.617, 12.62, 5.901], [2.26, 0.559, 6.627], [4.534, 2.284, 7.178], [8.189, 9.294, 7.462], [4.361, 0.713, 11.266]], "Se": [[12.058, 13.313, 0.427], [10.318, 7.51, 0.377], [2.921, 6.738, 9.279], [12.167, 7.799, 11.953], [9.891, 10.717, 13.197], [12.668, 11.841, 11.185], [1.508, 3.415, 9.653], [13.424, 9.981, 0.323], [6.002, 0.019, 7.534], [11.817, 9.427, 7.508], [1.184, 6.051, 12.437], [5.308, 12.01, 4.7], [9.467, 1.302, 8.142], [13.031, 1.486, 3.065], [12.484, 1.533, 11.629], [6.556, 3.553, 12.521], [14.237, 6.56, 7.061], [9.99, 3.683, 2.379], [11.265, 3.816, 6.01], [1.52, 2.124, 13.514]], "Te": [[7.925, 7.784, 11.738], [13.329, 4.754, 0.546], [2.36, 12.303, 9.117], [0.544, 6.658, 3.319], [6.532, 0.936, 2.017], [6.862, 10.473, 1.011], [10.374, 4.135, 12.697], [7.383, 3.847, 7.365], [8.315, 12.426, 9.988], [10.065, 0.047, 4.519], [13.299, 0.943, 7.995], [9.898, 10.173, 3.362], [12.582, 5.007, 10.026]]}}, "notes_on_the_results": {"why_null": "Values of youngs_modulus_gpa, bulk_modulus_gpa and shear_modulus_gpa that aren't known to be sound are left out."}, "run_times": ["melt and quench on a learned NEP in LAMMPS, and an anneal on PET-MAD-S 1.6, 6 runs (100 atoms): 1,169 to 2,449 s each on 4 vCPUs (AMD EPYC).", "r²SCAN+rVV10 relaxation in our DFT code, 6 runs (100 atoms): 84 to 151 s each on 8 vCPUs (AMD EPYC, Intel Xeon).", "r²SCAN optical spectrum and HSE06 levels in our DFT code, 6 runs (100 atoms): 111 to 218 s each on 16 vCPUs (AMD EPYC)."]}